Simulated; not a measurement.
{"formula": "MoTe2", "space_group": "R3m", "property": "band gap's change with temperature", "method": {"name": "the non-adiabatic theory of Allen, Heine and Cardona, with r²SCAN's electrons and harmonic phonons from displaced atoms in a supercell", "program": "VASP 6.6.1, with our DFT code for the Born charges and the electronic permittivity; UPET 0.3.1 for the learned potentials; phonopy 4.13.0 to test the phonons; and our own scripts for the force constants, the longest polar waves and Fröhlich's estimate", "known_error": "In our tests on tetrahedral group IV, III–V and II–VI semiconductors, 12 slopes near 300 K were typically 12% off measurement, mostly too gentle, and 15 zero-point shifts 40% off (most against the values in Miglio et al., arXiv:2011.12765), mostly too large in size, but other crystals may err far more: in LiH the method missed nearly all of the gap's measured fall from 0 to 300 K."}, "notes": ["Each shift, and each change of the cell, is from the static crystal, whose atoms are at rest. A band edge's shift is positive upward in energy. The edges' wave vectors are the ground state's, and a real or warm crystal may order its valleys otherwise. Excitons, spin–orbit coupling and the phonons' anharmonicity are left out.", "Any expansion would have been doubtful here, as the learned potential that gives it has no dispersion, which layers, chains and molecules need.", "The phonons were calculated in one supercell, of 81 atoms and with one wave vector for its electrons, and interpolated to a mesh of 30×30×30, with a correction for longer polar waves.", "With Te, spin–orbit coupling can change an edge and its shift.", "The vibrations are calculated without rVV10, in the cell that was relaxed with it.", "In our tests on layered HfS₂ and MoSe₂, the gap's fall from 0 to 300 K at a fixed lattice was a fifth and a half of the measured one (PMC9502516 and PMC8978178), and the expansion made both misses larger.", "Fröhlich's binding, αħω, is what the field of the polar phonons alone would give a carrier at its band edge, and is only for comparison. Its mass is the square of the mean of √m over directions and over the edge's bands, a polar phonon's energy from the edge.", "A band edge's k is in the reciprocal vectors of the cell that is given.", "The remaining notes are on the crystal's structure and ground state.", "Without spin–orbit coupling, a narrow gap in r²SCAN+rVV10 of a compound of Sb, Te, Hg or Tl can be too wide as well as too narrow."], "caution": "Some of these results are doubtful; see the notes after them.", "structure": {"cell": {"a": 3.546, "c": 21.336}, "sites": [["Mo", "3a", 0, 0, 0], ["Te", "3a", 0, 0, 0.2494], ["Te", "3a", 0, 0, 0.4174]], "relaxed_in": "r²SCAN+rVV10", "starting_structure": "a calculated one from the Alexandria database"}, "values": {"slope_at_300_K_meV_per_K": null, "zero_point_shift_meV": null, "shift_at_300_K_meV": null, "change_from_0_to_300_K_meV": null, "band_gap_at_300_K_in_r²SCAN+rVV10_eV": null, "by_vibrations_at_a_fixed_lattice": {"slope_at_300_K_meV_per_K": -0.25, "zero_point_shift_meV": -31, "shift_at_300_K_meV": -86}, "valence_edge_at_a_fixed_lattice": {"at": "the zone-boundary point k = (0, 0, 1.5)", "slope_at_300_K_meV_per_K": 0.05, "zero_point_shift_meV": 8, "shift_at_300_K_meV": 19}, "conduction_edge_at_a_fixed_lattice": {"at": "a point near k = (0.2, 0.2, 0)", "slope_at_300_K_meV_per_K": -0.2, "zero_point_shift_meV": -23, "shift_at_300_K_meV": -67}, "frohlich_coupling": {"hole": 0.1, "electron": 0.065}, "frohlich_binding_meV": {"hole": 3, "electron": 2}, "frohlich_mass_m_e": {"hole": 1.4, "electron": 0.58}, "mean_electronic_permittivity": 15.5, "mean_static_permittivity": 16.6, "mean_polar_phonon_meV": 31, "mean_phonon_meV": 20, "rms_displacement_along_one_axis_pm": {"Mo": {"0 K": 3.4, "300 K": 7.8}, "Te": {"0 K": 3.5, "300 K": 8.3}}}, "measured": ["Measured on MoTe2 (2H, P63/mmc): electronic permittivity 20.3 (in the basal plane, infrared reflectivity).", "Measured on MoTe2 (2H, P63/mmc): static permittivity 22.3 (in the basal plane, infrared reflectivity)."], "ground_state": {"method": "r²SCAN+rVV10", "program": "our DFT code", "energy_above_hull_meV_per_atom": 0, "band_gap_eV": 0.91, "band_gap_with_spin_orbit_eV": 0.89, "magnetic_order": "none"}, "notes_on_the_results": {"notes": ["The thermal expansion is left out, since in the learned potential PET-OMAD, which relaxes the structure in place of DFT, some modes change so steeply with strain that the approximation fails by 300 K, as it does near a soft mode or in a very anharmonic crystal.", "Taken at face value it gives a mean linear coefficient of 54.0 × 10⁻⁶/K.", "Without the expansion there are no totals, and the values at a fixed lattice aren't those of a real crystal.", "Halving that mesh moves the shifts at 0 and 300 K by 1 and 1 meV, and the slope by 0.00 meV/K.", "A few long sound waves come out imaginary or next to zero from the interpolation, and the imaginary ones are left out.", "In VASP's runs for the vibrations, the gap between the wave vectors of the ground state's edges is 0.92 eV before any shift.", "The modes that slide and bend the layers are therefore rough, and so is the slope, which they feed."]}, "run_times": {"this_property": ["Our DFT code, r²SCAN single point (3 atoms, 338 k-points): 7 s on 4 vCPUs (AMD EPYC).", "Our DFT code, r²SCAN DFPT permittivity and Born charges with their ground state (3 atoms, 338 k-points, further k-points of its own for the field's response): 20 s on 4 vCPUs (AMD EPYC).", "The learned potential PET-OMAD, relaxation, and quasi-harmonic phonons in supercells (3-atom unit cell): 32 s on 4 vCPUs (AMD EPYC).", "Our DFT code, r²SCAN+rVV10 single point with band energies, 4 runs (3 atoms, 338 k-points): from 3 s (bands at 1 k-point) to 6 s (bands at 15 k-points) on 4 vCPUs (AMD EPYC), summing to 19 s."]}}